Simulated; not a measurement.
{"formula": "CeGd3S4", "space_group": "C2/m", "property": "Mössbauer parameters", "of": {"nucleus": "155Gd"}, "method": {"name": "r²SCAN", "program": "dft", "known_error": "In our tests its isomer shifts missed 17 measured ones by 0.02 mm/s on average, of a range of 0.7."}, "notes": ["The parameters are for atoms at rest. Velocities are for the γ ray of 86.5 keV. The coupling is eQVzz, for the ground level's tabulated quadrupole moment Q of +1270 mb (Stone, IAEA, INDC(NDS)-0833, 2021). A site's number counts its element's sites in the structure's order.", "The isomer shift is against a source in SmPd₃, from the density at the nucleus by a straight line that is fitted to the measured shifts of 17 sites. Thirteen of those sites are in closely related silicides, and none is in an oxide. In our tests on three metals, Vzz was 0.4 to 1.6 times the measured one.", "Spin–orbit coupling is left out, which can move the gradients at and beside Ce and Gd. In our tests it moved some heavy elements' by next to nothing, and Bi's in Bi₂Se₃ by over half.", "The gradients are those of the magnetic state, whose order, uneven filling of the orbitals or slight distortion can give a site a gradient or an asymmetry that the structure's symmetry forbids.", "The remaining notes are on the crystal's structure and ground state.", "r²SCAN leaves the 4f electron of trivalent Ce at the Fermi level, which can make an insulator a metal. A partly filled 4f shell has several states in r²SCAN, and a calculation can end in one that is up to 0.1 eV per atom above the lowest.", "r²SCAN can give a metal moments that are too large, or that the real one lacks, and can choose the wrong order."], "caution": "Some of these results are doubtful; see the notes after them.", "structure": {"cell": {"a": 13.279, "b": 3.98, "c": 6.901, "beta": 100.03}, "sites": [["Ce", "2a", 0, 0, 0], ["Gd", "2d", 0, 0.5, 0.5], ["Gd", "4i", 0.2515, 0, 0.7501], ["S", "4i", 0.1264, 0, 0.3821], ["S", "4i", 0.3703, 0, 0.13]], "relaxed_in": "r²SCAN", "starting_structure": "a guess, made by putting other elements into another crystal's structure, and relaxing or resizing it with learned potentials"}, "values": {"sites": {"Gd1": {"isomer_shift_mm_per_s": 0.72, "quadrupole_coupling_mm_per_s": -0.53, "Vzz_1e21_V_per_m2": -1.21, "asymmetry": 0.49, "Vzz_axis": "at 61° to its shortest bond (to S)"}, "Gd2": {"isomer_shift_mm_per_s": 0.7, "quadrupole_coupling_mm_per_s": -0.03}}, "mean_isomer_shift_mm_per_s": 0.71}, "ground_state": {"method": "r²SCAN", "program": "dft", "energy_above_hull_meV_per_atom": 2, "magnetic_order": "ferrimagnetic", "kind_of_order_is_decided_in_this_method": false}, "notes_on_the_results": {"notes": ["At Gd2, a coarser mesh of k-points changes the quadrupole coupling by 0.02 mm/s.", "So its gradient, in 10²¹ V/m², isn't given as a value: Vzz = −0.058 at 28° to its shortest bond (to S) and η = 0.54.", "No hyperfine field is given, since in our tests at Eu and Gd its contact part was 3 to 8 times the whole measured field.", "The remaining notes are on the crystal's structure and ground state.", "The magnetic order is undecided, since the lowest states are too close to rank with confidence."]}, "run_times": {"this_property": ["r²SCAN single point with electric field gradients, with its SCF unconverged, 4 runs (16 atoms, spin-polarised): from 6.6 min to 73 min (both of those: 280 k-points) on 16 vCPUs, summing to 2.8 h.", "r²SCAN single point with electric field gradients, 2 runs (16 atoms, spin-polarised): 31 min (280 k-points) and 52 min (512 k-points) on 32 vCPUs (Intel Xeon).", "Together these used 88 vCPU-hours."]}}